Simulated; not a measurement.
{"formula": "CaMg3Au4", "space_group": "P4/mmm", "property": "optical response and colour of a metal", "method": {"name": "r²SCAN", "program": "dft", "known_error": "In our tests on 21 metals, its reflectance near 633 nm missed the measured one by 4 percentage points in the median, but by 19 to 28 in copper, TiN and AuAl₂, and in an earlier test by 38 in VN."}, "notes": ["The spectrum is that of independent particles, without local fields or spin–orbit coupling. The free electrons' damping isn't calculated, but taken as 0.1 eV. The transitions between bands are smeared by 0.1 eV, and their lifetimes, which would smooth peaks and dips, are left out.", "A reflectance is a flat surface's at normal incidence, and the colour is that of its mirror reflection in daylight. They and ε are means over polarisations. The film is free-standing and has that mean ε, and the sunlight is AM1.5G. The sphere is far smaller than the wavelength, and a value for a range is a mean over photon energy. The dip is the lowest clear local minimum from 390 to 750 nm, and its place is only rough.", "r²SCAN puts the filled d bands of Au too high, so any transitions from them begin too low, in a true metal by some tenths of an eV.", "The lowest plasmon is taken as the first energy at which ε₁ rises through zero with an ε₂ under 2, or under 5 if that zero is sharp. The strongest peak of energy loss can lie far higher. Over 8 eV ε₁ often grazes zero, so the plasmon can be many eV wide, and another zero could have counted. Its energy hasn't been tested against measurement."], "values": {"unscreened_plasma_energy_of_free_electrons_eV": 7.29, "least_unscreened_plasma_energy_over_polarisations_eV": 7.23, "polarisation_of_plasmon_and_onset": "none, as they are those of the mean ε", "lowest_plasmon_eV": 10.26, "interband_onset_eV": null, "reflectance_percent": {"450 nm": 85, "550 nm": 85, "633 nm": 82, "650 nm": 81}, "permittivity_at_633_nm": {"ε1": -23, "ε2": 14}, "dip_in_reflectance": {"wavelength_nm": 670, "reflectance_percent": 80}, "interband_ε2": {"0.5 eV": 89, "0.75 eV": 44, "1 eV": 30, "1.25 eV": 24, "1.5 eV": 18, "2 eV": 12, "3 eV": 2.2, "5 eV": 3.6}, "plasmonic_quality_−ε1/ε2_at_633_nm": 1.6, "colour_CIELAB": {"L*": 94, "a*": -2, "b*": 0, "C*": 2}, "sunlight_absorbed_by_an_opaque_piece_percent": 16, "daylight_through_a_10_nm_film_percent": 30, "width_of_hyperbolic_range_eV": 0.0, "absorption_of_a_small_sphere_in_water_um2_per_um3": {"400 to 700 nm": 13, "700 to 1350 nm": 2.2}, "mean_interband_ε2_from_800_to_2500_nm": 36}, "structure": {"cell": {"a": 4.753, "c": 6.765}, "sites": [["Ca", "1a", 0, 0, 0], ["Mg", "1b", 0, 0, 0.5], ["Mg", "1c", 0.5, 0.5, 0], ["Mg", "1d", 0.5, 0.5, 0.5], ["Au", "4i", 0, 0.5, 0.2721]], "relaxed_in": "r²SCAN", "starting_structure": "a calculated one from the Alexandria database"}, "ground_state": {"method": "r²SCAN", "program": "dft", "energy_above_hull_meV_per_atom": 38, "magnetic_order": "none"}, "notes_on_the_results": {"notes": ["The free electrons' plasma energy is 7.29 eV (7.3 across c and 7.2 along c). The mean ε₁ first rises through zero at 7.55 eV, but with an ε₂ of 2.3 that is too damped to count as a plasmon. With such a loss a zero counts only if its width is under a fifth of its energy, and this one's width is 4.07 eV. The lowest zero that is sharp, or has little loss, is the plasmon at 10.26 eV.", "Up to 8 eV, the mean ε₂ of the transitions between bands has a local peak of 3.9 at 5.7 eV. It is already over 1 at 0.3 eV, the lowest energy that is looked at, so no onset is given. A clear window, in which it stays under 1 just above the plasmon, is looked for only where the plasmon lies under 5 eV.", "At 633 nm, depending on the polarisation, it reflects 80% across c and 86% along c, a contrast of 7 points by the unrounded values.", "Between 0.5 and 5 eV, a small sphere of it in water absorbs with its most prominent peak at 3.49 eV, where its cross-section for each volume is 186 μm² per μm³ and ε is −3.9 + 1.9i for the polarisation that absorbs most. The sphere's plasmon needs ε₁ near −3.5 and a small ε₂.", "From 5.03 eV to 5.69 eV, ε₁ is negative for one polarisation and positive for another. But to count as hyperbolic it has to be larger in size than ε₂ in both, and no such range is 0.05 eV wide. Within that stretch it comes nearest at 5.29 eV, where ε is −0.19 + 3.8i across c and 0.17 + 3.4i along c."]}, "run_times": {"this_property": ["r²SCAN single point with independent-particle optics (8 atoms, 392 k-points, 196-point k-mesh for the optics, 112 bands, k·p interpolation between the k-points): 54 s on 4 vCPUs (AMD EPYC)."]}}